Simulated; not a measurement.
{"formula": "Ca2CoZrO6", "space_group": "P2_1/c", "property": "phonon spectrum", "method": {"name": "harmonic phonons by finite displacements in r²SCAN+U", "program": "The DFT code for the forces and phonopy 4.13 for the interpolation, with our own scripts for the force constants and sums", "known_error": "In our tests of r²SCAN on magnetic insulators, mostly with a U, the highest optical frequency at Γ, without any longitudinal shift, was typically 1% from the measured one and at worst 35% (17 crystals), and the entropy, which lacks the spins' part, up to 22% too low (4)."}, "notes": ["The force constants are from frozen waves at 8 distinct wavevectors, on a superlattice that is at least 10 Å across.", "Its magnetic state has less symmetry than its space group, as has any distortion that comes with it, which can split modes, and where it makes two kinds of one named point, the softer is listed.", "The LO–TO splitting is from Born charges and ε∞ found by perturbation theory with PBEsol+U, on the crystal as relaxed in PBEsol+U, with a U of 3.32 eV on Co, so the longitudinal modes and the highest frequency are less sure than the rest.", "The sums over the modes are given whether or not the crystal survives to each temperature, and leave out anharmonicity, thermal expansion and the spins' part.", "An instability between the calculated wavevectors could be missed, as could a weak one to a uniform strain.", "The Debye temperature is that of a Debye spectrum with the same mean frequency, and can lie far from the usual one, which rests on the sound waves.", "The dispersion's lines are in the reciprocal axes of the conventional cell, and run from Γ up to the wave that doubles the primitive cell. A point with * is interpolated, which is least sure for the lowest branches, and can make a real mode imaginary. At ζ = 0 the longitudinal modes have their shift for that direction. The moments make some equivalent directions unlike. Each line is only one of those, and its indices don't say which.", "Wavevectors q are in the reciprocal axes of the conventional cell.", "The remaining notes are on the crystal's structure and ground state.", "In our tests on oxides, the gap in r²SCAN with a U missed measured ones by 0.5 eV on average, and was about as often too wide as too narrow.", "r²SCAN+U can choose the wrong magnetic order, or give one to a crystal that really has none."], "caution": "Some of these results are doubtful; see the notes after them.", "values": {"has_imaginary_modes": false, "highest_frequency_cm-1": 772, "optical_frequencies_at_gamma_cm-1": [117, 129, 151, 153, 166, 169, 177, 188, 192, 197, 198, 199, 200, 214, 221, 223, 226, 248, 253, 265, 270, 273, 274, 286, 297, 299, 312, 316, 324, 331, 337, 353, 355, 363, 389, 413, 423, 431, 439, 439, 439, 450, 461, 470, 488, 523, 528, 535, 540, 541, 545, 548, 550, 557, 712, 738, 765], "frequencies_at_zone_boundary_cm-1": {"q = (0, 0, 1/2)": [81, 83, 89, 91, 153, 154, 160, 160, 171, 171, 182, 183, 189, 190, 202, 205, 219, 220, 225, 226, 241, 241, 271, 275, 284, 286, 294, 297, 302, 306, 324, 329, 335, 337, 351, 354, 390, 396, 402, 405, 438, 444, 456, 456, 457, 458, 479, 481, 529, 530, 536, 538, 541, 546, 551, 552, 722, 723, 760, 760], "q = (1/2, 0, 0)": [85, 100, 109, 129, 140, 143, 152, 153, 161, 174, 182, 193, 194, 197, 214, 216, 224, 229, 234, 234, 243, 258, 264, 269, 274, 275, 282, 293, 295, 302, 310, 310, 353, 362, 365, 375, 383, 390, 392, 402, 421, 427, 437, 444, 467, 472, 490, 494, 495, 504, 507, 515, 580, 587, 590, 595, 724, 726, 771, 772], "q = (1/2, 1/2, 1/2)": [96, 98, 112, 113, 140, 140, 159, 161, 164, 165, 177, 177, 192, 193, 197, 203, 211, 212, 251, 251, 255, 256, 262, 264, 275, 278, 296, 301, 306, 307, 321, 332, 341, 352, 357, 361, 374, 380, 381, 384, 442, 448, 452, 458, 467, 471, 482, 487, 519, 525, 529, 534, 542, 545, 552, 557, 707, 708, 740, 741], "q = (0, 1/2, 1/2)": [101, 102, 116, 117, 137, 138, 139, 140, 161, 163, 200, 202, 202, 203, 219, 221, 228, 230, 247, 250, 255, 257, 264, 266, 272, 273, 280, 281, 290, 294, 316, 322, 348, 363, 367, 374, 374, 385, 390, 397, 426, 438, 444, 451, 462, 464, 478, 486, 493, 499, 513, 516, 583, 587, 590, 590, 722, 723, 769, 772], "q = (1/2, 0, 1/2)": [108, 109, 113, 113, 138, 138, 148, 151, 165, 165, 179, 182, 203, 203, 211, 212, 217, 217, 234, 235, 244, 245, 264, 267, 278, 280, 288, 290, 304, 305, 318, 323, 338, 340, 380, 388, 389, 395, 402, 408, 416, 418, 421, 430, 477, 482, 491, 492, 503, 504, 539, 539, 543, 545, 582, 588, 724, 724, 761, 763], "q = (1/2, 1/2, 0)": [109, 110, 122, 123, 137, 138, 150, 153, 153, 154, 170, 171, 201, 207, 210, 213, 224, 224, 241, 241, 243, 243, 260, 264, 288, 288, 292, 293, 303, 303, 327, 343, 353, 354, 363, 366, 372, 379, 405, 409, 416, 417, 431, 438, 471, 472, 491, 495, 501, 514, 530, 537, 541, 552, 567, 571, 721, 722, 745, 745], "q = (0, 1/2, 0)": [110, 110, 121, 122, 137, 137, 150, 152, 166, 167, 174, 176, 189, 190, 218, 222, 226, 226, 235, 236, 251, 252, 268, 270, 273, 274, 288, 288, 309, 309, 319, 325, 339, 340, 366, 372, 391, 393, 407, 410, 419, 427, 436, 438, 472, 473, 483, 489, 505, 517, 528, 534, 541, 544, 583, 589, 721, 722, 760, 761]}, "dispersion_cm-1": {"(ζ, 0, 0)": {"ζ = 0": [0, 0, 0, 117, 130, 151, 153, 166, 171, 177, 188, 192, 197, 198, 199, 204, 219, 221, 223, 226, 248, 253, 268, 270, 274, 286, 297, 298, 311, 316, 324, 327, 333, 347, 353, 356, 363, 389, 417, 424, 431, 439, 439, 450, 460, 468, 470, 488, 523, 528, 535, 540, 541, 545, 549, 554, 705, 712, 738, 765], "ζ = 1/4*": [76, 83, 110, 119, 129, 147, 154, 158, 173, 179, 182, 186, 189, 197, 198, 208, 212, 217, 230, 232, 240, 246, 259, 270, 279, 291, 292, 295, 298, 314, 318, 334, 341, 348, 357, 366, 384, 393, 407, 413, 427, 428, 433, 442, 453, 483, 485, 490, 505, 512, 518, 526, 564, 568, 572, 573, 714, 725, 751, 770], "ζ = 1/2": [85, 100, 109, 129, 140, 143, 152, 153, 161, 174, 182, 193, 194, 197, 214, 216, 224, 229, 234, 234, 243, 258, 264, 269, 274, 275, 282, 293, 295, 302, 310, 310, 353, 362, 365, 375, 383, 390, 392, 402, 421, 427, 437, 444, 467, 472, 490, 494, 495, 504, 507, 515, 580, 587, 590, 595, 724, 726, 771, 772]}, "(0, ζ, 0)": {"ζ = 0": [0, 0, 0, 117, 129, 151, 154, 166, 169, 177, 190, 192, 197, 197, 199, 200, 214, 221, 226, 233, 248, 256, 265, 270, 273, 285, 297, 299, 307, 312, 316, 331, 334, 339, 353, 363, 371, 389, 418, 431, 435, 439, 439, 447, 451, 464, 470, 489, 523, 528, 540, 540, 545, 547, 550, 557, 700, 712, 738, 765], "ζ = 1/4*": [66, 68, 107, 126, 128, 145, 154, 161, 165, 172, 181, 183, 192, 202, 202, 208, 211, 218, 230, 241, 244, 255, 262, 273, 277, 285, 291, 293, 309, 310, 315, 331, 341, 347, 359, 365, 370, 400, 408, 419, 428, 432, 437, 450, 454, 463, 484, 489, 511, 526, 528, 537, 542, 548, 567, 578, 709, 718, 745, 767], "ζ = 1/2": [110, 110, 121, 122, 137, 137, 150, 152, 166, 167, 174, 176, 189, 190, 218, 222, 226, 226, 235, 236, 251, 252, 268, 270, 273, 274, 288, 288, 309, 309, 319, 325, 339, 340, 366, 372, 391, 393, 407, 410, 419, 427, 436, 438, 472, 473, 483, 489, 505, 517, 528, 534, 541, 544, 583, 589, 721, 722, 760, 761]}, "(0, 0, ζ)": {"ζ = 0": [0, 0, 0, 117, 129, 151, 153, 166, 177, 177, 188, 192, 197, 198, 199, 207, 214, 221, 223, 226, 248, 254, 265, 270, 274, 286, 294, 297, 311, 316, 324, 329, 334, 347, 353, 355, 363, 389, 420, 431, 435, 439, 439, 449, 451, 462, 470, 488, 523, 528, 536, 540, 542, 545, 549, 557, 707, 712, 738, 765], "ζ = 1/4*": [44, 49, 87, 108, 118, 153, 153, 168, 175, 177, 183, 193, 195, 201, 206, 209, 212, 216, 219, 230, 237, 257, 259, 274, 282, 286, 288, 301, 301, 320, 326, 327, 333, 340, 353, 357, 374, 389, 413, 420, 435, 443, 446, 453, 456, 465, 466, 490, 525, 530, 535, 538, 543, 545, 549, 555, 714, 719, 745, 766], "ζ = 1/2": [81, 83, 89, 91, 153, 154, 160, 160, 171, 171, 182, 183, 189, 190, 202, 205, 219, 220, 225, 226, 241, 241, 271, 275, 284, 286, 294, 297, 302, 306, 324, 329, 335, 337, 351, 354, 390, 396, 402, 405, 438, 444, 456, 456, 457, 458, 479, 481, 529, 530, 536, 538, 541, 546, 551, 552, 722, 723, 760, 760]}}, "density_of_states": {"bin_width_cm-1": 40, "percent_of_modes": [0, 1, 5, 8, 9, 11, 8, 9, 6, 7, 7, 5, 7, 6, 4, 0, 0, 1, 4, 2]}, "mean_frequency_cm-1": 346, "mean_frequency_by_element_cm-1": {"Ca": 205, "Co": 347, "Zr": 228, "O": 413}, "debye_temperature_of_the_mean_frequency_K": 665, "widest_gap_cm-1": 105, "branch_groups": [{"branches": 56, "range_cm-1": [0, 595], "kinetic_energy_percent": {"O": 58, "Ca": 21, "Zr": 11, "Co": 11}}, {"branches": 2, "range_cm-1": [700, 729], "kinetic_energy_percent": {"O": 93}}, {"branches": 2, "range_cm-1": [738, 772], "kinetic_energy_percent": {"O": 96}}], "zero_point_energy_meV_per_atom": 64.4, "vibrational_free_energy_meV_per_atom": {"50 K": 64, "100 K": 63, "200 K": 55, "298 K": 40, "600 K": -44, "1000 K": -211}, "vibrational_entropy_J_per_K_mol_atoms": {"50 K": 0.7, "100 K": 3.6, "200 K": 11.5, "298 K": 18.5, "600 K": 33.7, "1000 K": 45.9}, "isochoric_heat_capacity_J_per_K_mol_atoms": {"50 K": 2.0, "100 K": 7.3, "200 K": 15.5, "298 K": 19.5, "600 K": 23.3, "1000 K": 24.3}, "isochoric_specific_heat_at_298_K_J_per_g_K": 0.597, "mean_on_site_force_constant_N_per_m": {"Ca": 114, "Co": 487, "Zr": 345, "O": 187}, "rms_displacement_along_one_axis_at_298_K_Å": {"Ca": 0.082, "Co": 0.051, "Zr": 0.057, "O": 0.079}, "rms_displacement_along_one_axis_at_0_K_Å": {"Ca": 0.049, "Co": 0.032, "Zr": 0.032, "O": 0.056}, "rms_displacement_by_axis_at_298_K_Å": {"Ca": {"a": 0.081, "b": 0.082, "c": 0.083}, "Co": {"a": 0.05, "b": 0.051, "c": 0.051}, "Zr": {"a": 0.058, "b": 0.057, "c": 0.058}, "O": {"a": 0.078, "b": 0.079, "c": 0.079}}}, "structure": {"cell": {"a": 5.41, "b": 5.489, "c": 9.36, "beta": 124.81}, "sites": [["Ca", "4e", 0.2377, 0.0439, 0.7483], ["Co", "2a", 0, 0, 0], ["Zr", "2d", 0.5, 0, 0.5], ["O", "4e", 0.1525, 0.2208, 0.4578], ["O", "4e", 0.2355, 0.6984, 0.4574], ["O", "4e", 0.3186, 0.0214, 0.2374]], "relaxed_in": "r²SCAN+U (U = 2.3 eV on Co)", "starting_structure": "a guess, made by putting other elements into a known structure and scaling its cell"}, "ground_state": {"method": "r²SCAN+U", "program": "dft", "energy_above_hull_meV_per_atom": 65, "magnetic_order": "antiferromagnetic"}, "notes_on_the_results": {"notes": ["The optical frequencies at Γ are without the shift of the longitudinal modes, which takes none above the highest.", "The zone's boundary is listed only where a wave doubles the cell. The softest mode there has 35% of its kinetic energy on Zr, 26% on Ca, 26% on O and 14% on Co, and moves the atoms mostly along a. Zr moves furthest.", "The forces are those of its calculated antiferromagnetic order at 0 K.", "Its d or f orbitals are ordered, and how its modes split depends on which of their states the search found."]}, "run_times": {"this_property": ["r²SCAN+U single point, 289 runs (spin-polarised): from 23 s (20 atoms, 128 k-points) to 4.9 min (40 atoms, 64 k-points) on 16 vCPUs, summing to 9.5 h.", "PBEsol+U single point, 4 runs (20 atoms, spin-polarised): from 19 s (24 k-points, light settings) to 38 s (36 k-points) on 4 vCPUs (Intel Xeon), summing to 98 s.", "PBEsol+U single point (20 atoms, 180 k-points, spin-polarised): 14 s on 16 vCPUs (AMD EPYC).", "PBEsol+U search for the lowest filling of the orbitals, 2 runs (20 atoms, 12 k-points, spin-polarised, light settings): 20 s to 2.6 min each on 4 vCPUs (Intel Xeon).", "PBEsol+U relaxation (20 atoms, 36 k-points, spin-polarised, 6 steps): 19 s on 16 vCPUs (Intel Xeon).", "PBEsol+U single point with band energies, 3 runs (20 atoms, 180 k-points, spin-polarised): from 23 s (bands at 59 k-points) to 49 s (bands at 156 k-points) on 16 vCPUs, summing to 99 s.", "PBEsol+U DFPT permittivity and Born charges with their ground state (20 atoms, 96 k-points, further k-points of its own for the field's response, spin-polarised): 11 min on 16 vCPUs (Intel Xeon).", "phonopy, phonon spectrum and thermal properties from given force constants (20 atoms): 8 s on 4 vCPUs (AMD EPYC).", "phonopy, phonon density of states from given force constants (20 atoms): 3 s on 4 vCPUs (AMD EPYC).", "phonopy, phonon dispersion from given force constants (20 atoms): 1 s on 4 vCPUs (AMD EPYC).", "Together these used 156 vCPU-hours."]}}